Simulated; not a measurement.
{"formula": "Rb3TlRu2O8", "space_group": "P-3m1", "property": "altermagnetism and spin splitting", "method": {"name": "r²SCAN", "program": "dft", "known_error": "Its classing of a given order agreed with a second analysis for all 137 antiferromagnets in our tests, so it is as sure as the calculated order and structure."}, "notes": ["These values belong to the calculated collinear order, which may well not be the real one, and another order would have others.", "The values leave out spin–orbit coupling.", "The remaining notes are on the crystal's structure and ground state.", "With spin–orbit coupling a gap in r²SCAN is usually too narrow, so it needn't be nearer the real one than the gap without.", "The magnetic orders were compared without spin–orbit coupling, which is strong on Ru, and can change which is lowest.", "r²SCAN can choose the wrong magnetic order, or give one to a crystal that really has none."], "caution": "The crystal's structure or ground state is in some doubt; see the notes after the results.", "structure": {"cell": {"a": 6.266, "c": 8.179}, "sites": [["Rb", "1a", 0, 0, 0], ["Rb", "2d", "1/3", "2/3", 0.3451], ["Tl", "1b", 0, 0, 0.5], ["Ru", "2d", "1/3", "2/3", 0.8016], ["O", "2d", "1/3", "2/3", 0.0147], ["O", "6i", 0.1821, 0.8179, 0.7159]], "relaxed_in": "r²SCAN", "starting_structure": "a calculated one from the Alexandria database"}, "values": {"is_altermagnet": false, "largest_spin_moment_within_a_sphere_μB": 0.79}, "ground_state": {"method": "r²SCAN", "program": "dft", "energy_above_hull_meV_per_atom": 30, "magnetic_order": "antiferromagnetic"}, "notes_on_the_results": {"notes": ["In the calculated order, spins are opposed in all of the Ru–Ru pairs at 4.86 Å and in all at 6.12 Å. The real crystal's pattern can be another.", "It isn't an altermagnet, since an inversion takes one spin's atoms to the other's, which makes the two spins' bands the same at every k-point. None of the orders that were searched is one.", "The remaining notes are on the crystal's structure and ground state.", "Without a U, the gap in r²SCAN of a compound with moments on an open d shell can be several times too narrow."]}}